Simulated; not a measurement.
{"material": "amorphous Zr₃₆Hf₃₅Ta₂₉ oxide", "family": "optical oxide films and glasses", "design": {"base": "Zr", "second": "Ta", "second_percent": 29, "third": "Hf", "third_percent": 35, "fourth": null, "fourth_percent": 0}, "nominal_atomic_percent": {"Hf": 11.13, "O": 68.2, "Ta": 9.22, "Zr": 11.45}, "method": "One cell of this glass, which learned potentials quenched from the melt and DFT then relaxed. One cell's values scatter about the glass's. Springs kept the hot anions from pairing. So fast a quench leaves more disorder than a real glass has, and the composition may really crystallise or unmix. VASP then calculated the cells in r²SCAN+rVV10 at one k-point, without spin. A cell counts as relaxed if no force is over 0.15 eV/Å. A learned potential proposes how the ions follow a strain or a field, and directions in which it slides are pinned. That can leave one cell's modulus a fifth too high. The moduli are Voigt's averages, an upper bound. Neighbours are counted within 1.32 times the cation's usual distance to its three nearest anions, and their means are over the cations. The mean bond length averages each kind of bond's median. The formation energy is from the elements' crystals and molecules, whose runs had their own cutoff and k-meshes, with no correction. The electrons' responses are plain r²SCAN's. The spectrum is of independent electrons on a finer mesh, with the empty bands raised by HSE06's shift. Tauc's line is fitted where α is 30,000 to 200,000 per cm, and no gap is given where it ends well below the cells' lowest transitions. The index is at 633 nm, from ε∞ in a finite field, with that spectrum's dispersion.", "check_against_measurements": {"summary": "Against measurements on dense films and bulk glasses of oxides and oxynitrides, this method's mean error, and its root-mean-square error in a change, were: density 1% low and 5% (45 cases); Young's modulus 18% low and 21% (29 cases); index 1% high and 3% (34 cases); dielectric constant κ 3% low and 37% (76 cases); Tauc gap 13% low and 23% (31 cases, and 1 with no value). Over amorphous materials of all sorts, they were 1% high and 2% for 50 bond lengths, and 1% high and 13% for 53 coordination numbers. No formation energy or thermal conductivity was compared.", "properties": {"density": {"bar": "met", "least_change_taken_as_resolved": "12%"}, "Young's modulus": {"bar": "missed, with an error in a change of 21% (23% among films), against a bar of 11% and 64% for predicting no change", "least_change_taken_as_resolved": "26%"}, "refractive index": {"bar": "missed, with an error in a change of 4.1% among films, against a bar of 3.5% and 19% for predicting no change", "least_change_taken_as_resolved": "7%"}, "dielectric constant κ": {"bar": "missed, with an error in a change of 37% (45% among films), against a bar of 15% and 90% for predicting no change", "least_change_taken_as_resolved": "57%"}, "Tauc gap": {"bar": "missed, with an error in a change of 23%, against a bar of 9% and 39% for predicting no change", "least_change_taken_as_resolved": "26%"}, "mean bond length": {"bar": "missed, with an error in a change of 2.7% among films, against a bar of 2% and 22% for predicting no change", "least_change_taken_as_resolved": "4%"}, "mean coordination number": {"bar": "missed, with an error in a change of 13% (15% among films), against a bar of 10% and 69% for predicting no change", "least_change_taken_as_resolved": "17%"}}}, "known_limit": "In the comparison with measurements, five of nine films with much La or Zr had a calculated κ of 1.6 to 1.8 times the measured one, though two of LaLuO₃ had a third too little. So a rise in κ that comes from adding either may not be real.", "atoms_in_the_cell": {"Hf": 11, "O": 69, "Ta": 10, "Zr": 11}, "density_g_per_cm3": 7.793, "youngs_modulus_gpa": 131.483, "mean_coordination": 6.344, "mean_bond_length_angstrom": 2.077, "formation_energy_ev_per_atom": -3.469, "static_dielectric_constant": 19.907, "refractive_index": 2.161, "tauc_gap_ev": 4.85, "bulk_modulus_gpa": 127.052, "shear_modulus_gpa": 49.522, "electronic_dielectric_constant": 4.506, "hse06_gap_between_levels_at_gamma_ev": 4.938, "failures": [], "structure_from_the_learned_potential": {"cubic_cell_side_angstrom": 10.864, "positions_angstrom": {"Hf": [[5.529, 9.022, 0.384], [7.641, 5.667, 4.492], [7.158, 1.509, 9.286], [4.321, 4.77, 2.362], [5.075, 10.203, 3.36], [6.323, 2.257, 1.658], [4.36, 6.682, 4.964], [8.989, 0.202, 6.312], [3.586, 9.789, 8.615], [9.824, 7.654, 5.93], [10.185, 6.3, 9.984]], "O": [[7.508, 1.082, 2.766], [2.774, 5.542, 5.643], [9.146, 4.783, 0.085], [10.564, 9.672, 6.462], [4.646, 8.734, 4.896], [5.517, 2.012, 10.592], [3.896, 10.29, 10.7], [2.092, 8.006, 8.715], [2.712, 4.092, 3.389], [3.537, 5.604, 0.603], [10.333, 9.603, 9.571], [10.454, 1.555, 6.716], [5.846, 2.376, 7.906], [1.32, 9.129, 1.048], [6.855, 10.025, 4.721], [7.757, 1.708, 5.649], [2.857, 10.049, 3.685], [6.14, 4.358, 1.244], [6.69, 9.511, 2.186], [9.362, 9.229, 1.917], [3.359, 6.695, 3.187], [7.919, 2.241, 0.189], [1.332, 5.641, 9.515], [8.954, 8.638, 4.28], [9.523, 0.446, 4.263], [4.509, 8.284, 9.572], [8.464, 6.263, 6.493], [4.825, 0.786, 1.802], [0.899, 7.374, 6.539], [3.437, 3.083, 1.188], [10.859, 2.604, 9.452], [4.173, 6.972, 7.162], [8.324, 0.212, 8.264], [10.108, 0.716, 0.505], [6.887, 10.114, 10.125], [0.634, 7.962, 3.547], [0.429, 3.462, 4.431], [10.02, 7.707, 8.215], [5.573, 5.533, 3.802], [2.325, 9.857, 6.913], [8.008, 6.495, 2.462], [9.797, 5.007, 8.404], [1.883, 1.062, 0.891], [2.657, 1.888, 6.813], [7.896, 3.77, 3.805], [9.363, 3.823, 6.196], [5.121, 9.933, 7.259], [1.629, 10.561, 9.197], [4.024, 0.943, 8.856], [10.321, 2.557, 2.35], [3.812, 4.75, 8.673], [1.27, 4.139, 7.196], [8.179, 9.113, 6.721], [2.825, 2.738, 9.659], [5.963, 7.04, 0.125], [8.385, 2.91, 8.385], [0.988, 3.923, 0.769], [4.309, 8.856, 1.972], [6.378, 7.091, 5.475], [8.481, 7.358, 10.297], [6.879, 5.257, 9.001], [4.336, 3.438, 6.101], [5.319, 3.01, 3.283], [10.613, 6.776, 1.105], [2.132, 1.658, 4.198], [6.766, 4.415, 6.086], [6.641, 7.883, 8.084], [4.787, 0.816, 4.909], [9.658, 6.276, 4.301]], "Ta": [[10.522, 3.187, 7.7], [4.003, 2.754, 7.952], [3.731, 1.318, 0.037], [0.696, 9.097, 8.013], [9.895, 7.491, 2.685], [7.988, 4.669, 7.543], [6.249, 8.845, 6.229], [8.281, 10.164, 3.18], [0.66, 10.531, 0.027], [2.444, 4.442, 10.538]], "Zr": [[2.211, 3.55, 5.363], [2.92, 0.277, 5.435], [9.883, 2.788, 0.368], [7.439, 5.793, 0.662], [5.274, 6.565, 8.888], [2.211, 6.19, 7.509], [9.445, 2.618, 4.363], [8.24, 8.973, 8.96], [6.023, 2.656, 5.121], [2.391, 8.421, 2.629], [1.552, 2.669, 2.492]]}}, "structure_relaxed_by_dft": {"cubic_cell_side_angstrom": 10.781, "positions_angstrom": {"Hf": [[5.468, 8.968, 0.393], [7.586, 5.617, 4.465], [7.08, 1.464, 9.24], [4.275, 4.793, 2.331], [5.131, 10.206, 3.321], [6.22, 2.258, 1.649], [4.35, 6.67, 4.921], [8.848, 0.138, 6.209], [3.544, 9.697, 8.548], [9.766, 7.565, 5.892], [10.143, 6.237, 9.892]], "O": [[7.143, 0.964, 2.89], [2.789, 5.52, 5.598], [9.09, 4.729, 0.084], [10.485, 9.6, 6.358], [4.643, 8.727, 4.866], [5.441, 2.05, 10.493], [3.81, 10.193, 10.62], [2.074, 7.964, 8.657], [2.645, 4.134, 3.332], [3.532, 5.634, 0.561], [10.214, 9.572, 9.472], [10.332, 1.535, 6.561], [5.838, 2.363, 7.834], [1.292, 9.072, 1.002], [6.901, 9.95, 4.775], [7.714, 1.706, 5.616], [2.827, 9.993, 3.637], [6.076, 4.34, 1.224], [6.68, 9.369, 2.149], [9.341, 9.087, 1.88], [3.353, 6.665, 3.153], [7.826, 2.195, 0.245], [1.339, 5.617, 9.414], [8.868, 8.515, 4.232], [9.445, 0.45, 4.133], [4.447, 8.205, 9.526], [8.4, 6.198, 6.493], [4.721, 0.787, 1.751], [0.919, 7.328, 6.47], [3.389, 3.112, 1.144], [0.006, 2.448, 9.372], [4.173, 6.982, 7.108], [8.231, 0.194, 8.156], [9.942, 0.673, 0.598], [6.815, 10.096, 10.059], [0.654, 7.898, 3.561], [0.434, 3.451, 4.406], [9.975, 7.636, 8.162], [5.553, 5.514, 3.757], [2.315, 9.772, 6.841], [7.997, 6.406, 2.446], [9.751, 4.93, 8.355], [1.824, 1.096, 0.862], [2.634, 1.867, 6.747], [7.774, 3.694, 3.792], [9.278, 3.802, 6.163], [5.087, 9.894, 7.234], [1.586, 10.518, 9.096], [4.0, 0.929, 8.781], [10.192, 2.581, 2.342], [3.804, 4.736, 8.605], [1.272, 4.099, 7.145], [8.157, 8.964, 6.704], [2.781, 2.722, 9.547], [5.933, 7.005, 0.138], [8.356, 2.857, 8.369], [0.948, 3.902, 0.719], [4.308, 8.813, 1.997], [6.358, 7.039, 5.432], [8.461, 7.318, 10.253], [6.848, 5.205, 9.009], [4.319, 3.422, 6.036], [5.186, 3.024, 3.234], [10.633, 6.649, 1.103], [2.166, 1.674, 4.129], [6.687, 4.393, 6.057], [6.59, 7.817, 8.066], [4.794, 0.824, 4.877], [9.62, 6.169, 4.304]], "Ta": [[10.45, 3.109, 7.642], [3.987, 2.732, 7.873], [3.667, 1.306, 0.012], [0.69, 9.061, 7.926], [9.866, 7.361, 2.658], [7.912, 4.604, 7.506], [6.204, 8.76, 6.237], [8.248, 10.025, 3.145], [0.603, 10.484, 0.026], [2.448, 4.416, 10.45]], "Zr": [[2.221, 3.547, 5.31], [2.92, 0.262, 5.363], [9.791, 2.761, 0.358], [7.392, 5.73, 0.635], [5.226, 6.495, 8.876], [2.207, 6.159, 7.454], [9.388, 2.6, 4.374], [8.198, 8.905, 8.913], [5.999, 2.635, 5.032], [2.376, 8.376, 2.575], [1.514, 2.69, 2.469]]}}, "run_times": ["melt and quench on the learned potential PET-MAD-S 1.6 (with VASP's single points, to correct its pressure), 6 runs (97 to 101 atoms): 4,845 to 8,698 s each on 4 vCPUs (AMD EPYC).", "r²SCAN+rVV10 relaxation in VASP, 6 runs (97 to 101 atoms): 471 to 1,657 s each on 16 vCPUs (AMD EPYC).", "r²SCAN response to a field in VASP, 4 runs (97 to 101 atoms): 1,795 to 3,103 s each on 16 vCPUs (AMD EPYC).", "r²SCAN+rVV10 force constants in VASP, 4 runs (97 to 101 atoms): 557 to 1,084 s each on 16 vCPUs (AMD EPYC, Intel Xeon).", "r²SCAN+rVV10 elastic constants in VASP, 6 runs (97 to 101 atoms): 1,079 to 1,861 s each on 16 vCPUs (AMD EPYC, Intel Xeon).", "HSE06 levels in VASP, 4 runs (97 to 101 atoms): 289 to 323 s each on 16 vCPUs (AMD EPYC).", "r²SCAN optical spectrum in VASP, 4 runs (97 to 101 atoms): 499 to 1,150 s each on 16 vCPUs (AMD EPYC, Intel Xeon)."]}